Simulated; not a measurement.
{"series": "Loss of NMe3 from B(NMe3)Z3 as a neutral molecule, in the gas", "what_changes": "the ligand Z, which stays", "about": "These values are gathered from the members' own records, and the series may have further members that aren't given here. A pair of members is compared in the methods that have both. The methods disagree on it if two put it in opposite orders, each by more than any stated margin, and it's otherwise too close to tell if one is within that margin. Signs are counted likewise. A percentage is null where the mean size is within the margin. Agreement between methods doesn't show that they're right.", "quantities": [{"quantity": "the reaction's enthalpy at 298 K, in kJ/mol", "methods_and_checks": ["Single points, in Gaussian bases, on PBE0-D3(BJ) structures, with shared vibrational and spin–orbit terms. CCSD(T) is in a triple-zeta basis, with MP2's correction to quadruple zeta. A member may never have been made. The check that follows covers only the members that are marked as within it. On 25 measured binding enthalpies of neutral ligands (mostly CO on transition metals, and amines and ethers on group 13), ωB97M-V is off by a mean of 13 kJ/mol (12%), and misses the marks that were set beforehand."], "members": [{"member": "BH3(NMe3) (Z = H)", "note": "It's within the check.", "ωB97M-V": 154.5, "PBE0-D3(BJ)": 160.6, "r²SCAN-D4": 159.2, "ωB97M(2)": 158.7, "CCSD(T)": 156.0}, {"member": "BMe3(NMe3) (Z = Me)", "note": "It's within the check.", "ωB97M-V": 70.2, "PBE0-D3(BJ)": 66.4, "r²SCAN-D4": 63.8, "ωB97M(2)": 75.8, "CCSD(T)": 80.1}, {"member": "BF3(NMe3) (Z = F)", "note": "It's within the check.", "ωB97M-V": 122.1, "PBE0-D3(BJ)": 115.8, "r²SCAN-D4": 121.4, "ωB97M(2)": 123.8, "CCSD(T)": 124.2}, {"member": "BCl3(NMe3) (Z = Cl)", "note": "It's within the check.", "ωB97M-V": 131.6, "PBE0-D3(BJ)": 126.9, "r²SCAN-D4": 120.5, "ωB97M(2)": 135.9, "CCSD(T)": 137.2}, {"member": "BBr3(NMe3) (Z = Br)", "note": "It's within the check.", "ωB97M-V": 139.6, "PBE0-D3(BJ)": 134.8, "r²SCAN-D4": 124.5, "ωB97M(2)": 144.9, "CCSD(T)": 148.0}], "agreement": {"margin": 4.0, "all methods": {"on_each_member's_sign": {"agree": 5, "disagree": 0}, "on_each_pair's_order": {"agree": 7, "disagree": 0, "too_close_to_tell": 3}}, "PBE0-D3(BJ) against ωB97M-V": {"on_each_member's_sign": {"agree": 5, "disagree": 0}, "on_each_pair's_order": {"agree": 10, "disagree": 0}, "mean_difference": -2.7, "mean_absolute_difference_as_percent_of_the_mean_size": 4.2, "mean_absolute_difference_in_changes_between_members_as_percent_of_their_mean_size": 13.9}, "r²SCAN-D4 against ωB97M-V": {"on_each_member's_sign": {"agree": 5, "disagree": 0}, "on_each_pair's_order": {"agree": 7, "disagree": 0, "too_close_to_tell": 3}, "mean_difference": -5.72, "mean_absolute_difference_as_percent_of_the_mean_size": 6.1, "mean_absolute_difference_in_changes_between_members_as_percent_of_their_mean_size": 26.9}, "ωB97M(2) against ωB97M-V": {"on_each_member's_sign": {"agree": 5, "disagree": 0}, "on_each_pair's_order": {"agree": 10, "disagree": 0}, "mean_difference": 4.22, "mean_absolute_difference_as_percent_of_the_mean_size": 3.4, "mean_absolute_difference_in_changes_between_members_as_percent_of_their_mean_size": 4.8}, "CCSD(T) against ωB97M-V": {"on_each_member's_sign": {"agree": 5, "disagree": 0}, "on_each_pair's_order": {"agree": 10, "disagree": 0}, "mean_difference": 5.5, "mean_absolute_difference_as_percent_of_the_mean_size": 4.4, "mean_absolute_difference_in_changes_between_members_as_percent_of_their_mean_size": 12.4}}}, {"quantity": "the length of the bond that breaks, in Å", "methods_and_checks": ["Relaxed in PBE0-D3(BJ), in the DFT code. On 33 measured gas-phase bond lengths, PBE0-D3(BJ) is off by a mean of 0.009 Å (0.5%), and passes the marks that were set beforehand."], "members": [{"member": "BH3(NMe3) (Z = H)", "PBE0-D3(BJ)": 1.63}, {"member": "BMe3(NMe3) (Z = Me)", "PBE0-D3(BJ)": 1.724}, {"member": "BF3(NMe3) (Z = F)", "PBE0-D3(BJ)": 1.667}, {"member": "BCl3(NMe3) (Z = Cl)", "PBE0-D3(BJ)": 1.648}, {"member": "BBr3(NMe3) (Z = Br)", "PBE0-D3(BJ)": 1.637}]}]}